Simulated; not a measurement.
{"material": "amorphous Zr₀.₆Al₀.₄O₁.₁N₀.₄₇ on GaN", "family": "amorphous insulators on GaN and silicon carbide", "design": {"channel": "GaN", "host": "Zr", "guest": "Al", "share": 0.4, "nitrogen": 0.3}, "what": "one cell of amorphous Zr₀.₆Al₀.₄O₁.₁N₀.₄₇", "formula": "Al17Zr26N21O46", "method": "Quenched from the melt with the learned potential PET-MAD, which also gave the vibrations, and relaxed with its cell in r²SCAN (our DFT code). The gap with vibrations is from one snapshot, so its difference from the gap at rest is noisy. A gap is at Γ. It passes over one filled level for every 20 anions, and up to as many empty ones that are spread over fewer than ten atoms. The optical permittivity is from r²SCAN in VASP.", "check_against_measurements": {"summary": "Barriers for holes were compared with 18 photoemission values from three groups, mostly of simple oxides on GaN. A change of insulator within one group's values was 0.63 eV off, against 1.03 eV for predicting no change, but among the metal oxides alone it was hardly better than predicting no change. Barriers for electrons failed the same check (1.6 eV off, no better than no change), and oxynitrides, the interface's own dipole and the other properties are unchecked.", "properties": {"barrier for holes": {"bar": "missed, with an error in a change of 0.63 eV, where 0.5 was allowed and predicting no change gives 1.03", "least_change_taken_as_resolved": "0.65 eV"}}, "failed": {"barrier for electrons": "an error in a change of 1.63 eV, against a bar of 0.50 and 1.60 for predicting no change"}}, "known_limit": "Against 12 measured cases on GaN and SiC, ten of this method's conduction edges were within about 0.8 eV, as often high as low. MgO's was about 3 eV too low, and that of an oxide of Al and Ti 1.5 eV too high. So a change in the barrier for electrons between insulators was no better than predicting none.", "caveats": ["By our own rule, a cell is partly crystallised if its cations' strongest Bragg peak is over half a perfect crystal's. Glassy ones have 0.15 to 0.4 of it, and some lie between.", "The hybrid's gaps of these glasses can miss those of real films by about 2 eV either way. Silica's is 9.9 eV against a measured 8.9 (Afanas'ev and Stesmans, 2000), and MgO's barriers on GaN are 2.3 eV for holes and 0.1 for electrons, against a measured 1.2 and 2.8 (Supardan and colleagues, 2019)."], "quench_ps": 13.8, "partly_crystallised": false, "density_g_cm3": 4.641, "optical_permittivity_zz": 4.708, "gap_ev": {"r2scan": 3.021, "hse06": 3.855, "dielectric_dependent_pbe0": 4.303, "dielectric_dependent_pbe0_with_vibrations": 4.338}, "cations": {"Al": {"anions_around": 4.235, "median_bond_angstrom": 1.814}, "Zr": {"anions_around": 6.192, "median_bond_angstrom": 2.173}}, "largest_force_left_ev_angstrom": 0.046, "structure_from_learned_potential": {"lattice_angstrom": [[11.162, 0.0, 0.0], [0.0, 11.162, 0.0], [0.0, 0.0, 11.162]], "sites_fractional": [["O", 0.8234, 0.3106, 0.666], ["Al", 0.1852, 0.3541, 0.2647], ["O", 0.4967, 0.6757, 0.5186], ["N", 0.3247, 0.8815, 0.2309], ["Al", 0.4882, 0.1388, 0.5517], ["O", 0.7029, 0.5834, 0.4939], ["Al", 0.9077, 0.8698, 0.6075], ["N", 0.0313, 0.4188, 0.8624], ["O", 0.2294, 0.9358, 0.8644], ["Zr", 0.0683, 0.8389, 0.826], ["O", 0.7398, 0.0106, 0.3338], ["Zr", 0.5622, 0.8664, 0.5975], ["O", 0.4585, 0.1701, 0.2847], ["Zr", 0.7589, 0.2507, 0.0108], ["O", 0.7573, 0.8803, 0.5222], ["O", 0.9911, 0.9856, 0.8996], ["O", 0.4006, 0.1851, 0.014], ["Zr", 0.7508, 0.7298, 0.8292], ["Al", 0.7276, 0.9319, 0.0735], ["O", 0.7104, 0.8784, 0.9261], ["O", 0.6312, 0.1916, 0.5085], ["Al", 0.9257, 0.399, 0.1737], ["Al", 0.5929, 0.5898, 0.6099], ["O", 0.9287, 0.2526, 0.1076], ["Zr", 0.9769, 0.2454, 0.7295], ["O", 0.0005, 0.5239, 0.1167], ["N", 0.0358, 0.7748, 0.3024], ["N", 0.685, 0.3807, 0.898], ["Al", 0.8465, 0.5944, 0.5672], ["Zr", 0.0958, 0.0401, 0.5672], ["O", 0.8038, 0.6686, 0.2858], ["N", 0.5669, 0.9574, 0.1137], ["Zr", 0.7807, 0.0723, 0.5237], ["N", 0.6535, 0.0113, 0.6842], ["O", 0.4538, 0.0159, 0.8827], ["Zr", 0.3349, 0.5748, 0.4785], ["O", 0.0622, 0.7874, 0.0474], ["Zr", 0.1683, 0.5252, 0.7328], ["N", 0.0901, 0.2178, 0.4962], ["Zr", 0.9204, 0.6832, 0.132], ["O", 0.7703, 0.4091, 0.1297], ["Zr", 0.103, 0.7494, 0.4845], ["Zr", 0.0609, 0.4167, 0.4726], ["N", 0.4437, 0.1961, 0.7101], ["O", 0.0531, 0.6571, 0.8135], ["O", 0.2013, 0.199, 0.2716], ["N", 0.3451, 0.4696, 0.6472], ["Zr", 0.8109, 0.0146, 0.827], ["Zr", 0.6547, 0.5125, 0.0306], ["O", 0.235, 0.4276, 0.3966], ["N", 0.8757, 0.8391, 0.7646], ["O", 0.2838, 0.7582, 0.4524], ["O", 0.2348, 0.0105, 0.4296], ["Zr", 0.6036, 0.6368, 0.3346], ["Zr", 0.4617, 0.7963, 0.1402], ["O", 0.3621, 0.2157, 0.49], ["O", 0.6261, 0.194, 0.1301], ["N", 0.0858, 0.8624, 0.6366], ["O", 0.6214, 0.7147, 0.7039], ["O", 0.6316, 0.3744, 0.3387], ["N", 0.8277, 0.5641, 0.7302], ["O", 0.561, 0.8133, 0.3116], ["Zr", 0.0, 0.1027, 0.0337], ["Al", 0.5307, 0.0967, 0.0252], ["O", 0.5098, 0.4142, 0.1282], ["O", 0.6434, 0.1315, 0.9053], ["Al", 0.3776, 0.6264, 0.9509], ["Zr", 0.0052, 0.1661, 0.3407], ["Zr", 0.8526, 0.8463, 0.3477], ["N", 0.0223, 0.3565, 0.2981], ["O", 0.9144, 0.729, 0.5199], ["N", 0.912, 0.0689, 0.6645], ["O", 0.1013, 0.3741, 0.6524], ["O", 0.2575, 0.4177, 0.1428], ["O", 0.8137, 0.0593, 0.0349], ["Al", 0.7404, 0.421, 0.7489], ["Zr", 0.7226, 0.3554, 0.4848], ["Al", 0.5521, 0.0936, 0.7817], ["Zr", 0.5702, 0.0136, 0.2955], ["O", 0.4188, 0.7779, 0.9447], ["N", 0.285, 0.3277, 0.8307], ["O", 0.4175, 0.8662, 0.6939], ["Zr", 0.2663, 0.2799, 0.632], ["N", 0.8177, 0.6245, 0.975], ["N", 0.9584, 0.9869, 0.4443], ["O", 0.0486, 0.0302, 0.1916], ["O", 0.593, 0.6528, 0.1426], ["N", 0.4391, 0.5522, 0.3285], ["Al", 0.314, 0.1405, 0.3596], ["Al", 0.389, 0.5037, 0.1824], ["Al", 0.9344, 0.554, 0.8623], ["Zr", 0.2962, 0.142, 0.8786], ["N", 0.6044, 0.4312, 0.6511], ["O", 0.3571, 0.6359, 0.1051], ["O", 0.8307, 0.8555, 0.162], ["O", 0.2515, 0.5553, 0.8975], ["N", 0.1358, 0.5849, 0.5487], ["O", 0.8881, 0.4632, 0.4906], ["Al", 0.5508, 0.2958, 0.2263], ["Al", 0.3433, 0.8942, 0.3981], ["N", 0.4771, 0.9839, 0.4649], ["O", 0.8898, 0.1932, 0.8784], ["Al", 0.377, 0.8851, 0.8407], ["Zr", 0.1379, 0.8687, 0.1888], ["Zr", 0.4675, 0.3978, 0.7805], ["Zr", 0.1758, 0.3861, 0.9675], ["O", 0.5009, 0.5401, 0.9026], ["O", 0.1639, 0.1442, 0.7176], ["O", 0.8435, 0.222, 0.4233], ["O", 0.1476, 0.1967, 0.9805]]}, "structure_after_r2scan": {"lattice_angstrom": [[10.798, -0.459, 0.094], [-0.459, 11.261, -0.131], [0.094, -0.131, 11.381]], "sites_fractional": [["O", 0.815, 0.3105, 0.668], ["Al", 0.1775, 0.3575, 0.2574], ["O", 0.5081, 0.6875, 0.5034], ["N", 0.345, 0.8878, 0.241], ["Al", 0.4742, 0.1223, 0.5556], ["O", 0.6687, 0.539, 0.5189], ["Al", 0.8914, 0.8684, 0.5966], ["N", 0.0307, 0.4241, 0.8393], ["O", 0.226, 0.9374, 0.8532], ["Zr", 0.0583, 0.8447, 0.8019], ["O", 0.7352, 0.017, 0.3309], ["Zr", 0.5486, 0.8494, 0.6005], ["O", 0.4571, 0.166, 0.2822], ["Zr", 0.7794, 0.2544, 0.0045], ["O", 0.7407, 0.8742, 0.515], ["O", 0.9833, 0.9745, 0.9052], ["O", 0.434, 0.2027, 0.9753], ["Zr", 0.737, 0.7213, 0.8288], ["Al", 0.7363, 0.9363, 0.0732], ["O", 0.7185, 0.8746, 0.9303], ["O", 0.6234, 0.1879, 0.5231], ["Al", 0.9408, 0.4056, 0.1701], ["Al", 0.5394, 0.564, 0.6306], ["O", 0.9724, 0.2911, 0.0614], ["Zr", 0.9847, 0.2545, 0.7156], ["O", 0.0124, 0.5421, 0.1295], ["N", 0.0321, 0.7872, 0.3043], ["N", 0.6897, 0.377, 0.9099], ["Al", 0.824, 0.5826, 0.5744], ["Zr", 0.0949, 0.0531, 0.5657], ["O", 0.7988, 0.6688, 0.2917], ["N", 0.5704, 0.9586, 0.1108], ["Zr", 0.7672, 0.067, 0.5275], ["N", 0.6521, 0.9973, 0.6865], ["O", 0.4527, 0.0085, 0.8908], ["Zr", 0.3262, 0.5933, 0.4629], ["O", 0.0836, 0.8043, 0.0696], ["Zr", 0.177, 0.5362, 0.7194], ["N", 0.0595, 0.2179, 0.5011], ["Zr", 0.9422, 0.6975, 0.1419], ["O", 0.7826, 0.4038, 0.1299], ["Zr", 0.0829, 0.7457, 0.4832], ["Zr", 0.0594, 0.4098, 0.4753], ["N", 0.4355, 0.158, 0.7109], ["O", 0.0607, 0.6656, 0.8062], ["O", 0.2016, 0.2111, 0.283], ["N", 0.3613, 0.5258, 0.6277], ["Zr", 0.8107, 0.011, 0.8157], ["Zr", 0.6831, 0.5263, 0.0487], ["O", 0.224, 0.4453, 0.3823], ["N", 0.8624, 0.8332, 0.7509], ["O", 0.273, 0.7664, 0.4498], ["O", 0.2303, 0.0195, 0.4176], ["Zr", 0.6088, 0.6369, 0.3484], ["Zr", 0.4704, 0.7874, 0.1488], ["O", 0.3663, 0.2221, 0.5011], ["O", 0.6288, 0.1978, 0.116], ["N", 0.0761, 0.8705, 0.6212], ["O", 0.6002, 0.6969, 0.71], ["O", 0.6316, 0.3654, 0.3306], ["N", 0.8119, 0.5584, 0.7352], ["O", 0.582, 0.8144, 0.3032], ["Zr", 0.0098, 0.1048, 0.0253], ["Al", 0.5392, 0.0906, 0.016], ["O", 0.5048, 0.4013, 0.1169], ["O", 0.6597, 0.1226, 0.8974], ["Al", 0.382, 0.625, 0.9561], ["Zr", 0.9914, 0.1593, 0.3434], ["Zr", 0.8349, 0.8561, 0.3398], ["N", 0.011, 0.348, 0.2961], ["O", 0.8925, 0.7201, 0.5231], ["N", 0.9061, 0.0621, 0.6558], ["O", 0.1411, 0.3738, 0.6417], ["O", 0.2512, 0.4118, 0.1296], ["O", 0.8216, 0.0773, 0.0574], ["Al", 0.7202, 0.4094, 0.7512], ["Zr", 0.7196, 0.3441, 0.4741], ["Al", 0.5542, 0.0799, 0.7815], ["Zr", 0.5607, 0.0096, 0.2911], ["O", 0.4165, 0.7776, 0.9523], ["N", 0.3086, 0.3347, 0.8292], ["O", 0.4032, 0.8412, 0.7044], ["Zr", 0.3671, 0.337, 0.6559], ["N", 0.831, 0.6288, 0.9725], ["N", 0.9487, 0.988, 0.437], ["O", 0.0521, 0.0448, 0.1841], ["O", 0.599, 0.6447, 0.1499], ["N", 0.4413, 0.5494, 0.3211], ["Al", 0.3133, 0.1591, 0.3665], ["Al", 0.3939, 0.5003, 0.1752], ["Al", 0.9335, 0.5573, 0.8516], ["Zr", 0.2942, 0.1313, 0.8461], ["N", 0.5531, 0.4089, 0.7032], ["O", 0.3566, 0.6303, 0.1078], ["O", 0.8305, 0.856, 0.1589], ["O", 0.2538, 0.5504, 0.8937], ["N", 0.1266, 0.5878, 0.5476], ["O", 0.8838, 0.4645, 0.491], ["Al", 0.5527, 0.2905, 0.2148], ["Al", 0.3362, 0.904, 0.4037], ["N", 0.4766, 0.976, 0.4727], ["O", 0.9027, 0.1843, 0.8675], ["Al", 0.3712, 0.8747, 0.8493], ["Zr", 0.1488, 0.8958, 0.2065], ["Zr", 0.4927, 0.3646, 0.9021], ["Zr", 0.1642, 0.3841, 0.9562], ["O", 0.5183, 0.5478, 0.9355], ["O", 0.1488, 0.1407, 0.7218], ["O", 0.8302, 0.2173, 0.4208], ["O", 0.1675, 0.196, 0.968]]}, "run_times": ["r²SCAN and HSE06 on the channel's crystal in our DFT code (4 atoms): 11 s on 16 vCPUs (Intel Xeon).", "melt, quench and vibrations of the glass with PET-MAD, 6 runs (110 atoms): 2,442 to 2,514 s each on 4 vCPUs (AMD EPYC).", "r²SCAN relaxation of the glass in our DFT code, 6 runs (110 atoms): 165 to 437 s each on 16 vCPUs (AMD EPYC).", "levels of the glass in our DFT code, once with HSE06 and twice with dielectric-dependent PBE0, 6 runs (110 atoms): 210 to 384 s each on 16 vCPUs (AMD EPYC, Intel Xeon).", "melt and quench of the insulator on the channel with PET-MAD, 10 runs (291 atoms): 692 to 2,044 s each on 16 vCPUs (AMD EPYC, Intel Xeon).", "r²SCAN relaxation of the stack in our DFT code, 10 runs (381 atoms): 351 to 694 s each on 16 vCPUs (AMD EPYC, Intel Xeon)."]}